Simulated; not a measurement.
{"material": "amorphous Al₂Hf₂O₇ on monolayer MoS₂", "family": "amorphous insulators on monolayer channels", "design": {"channel": "MoS2", "host": "Hf", "guest": "Al", "share": 0.5, "nitrogen": 0}, "what": "one cell of amorphous Al₂Hf₂O₇", "formula": "Al20Hf20O70", "method": "Quenched from the melt with the learned potential PET-MAD, which also gave the vibrations, and relaxed with its cell in r²SCAN (our DFT code). The gap with vibrations is from one snapshot, so its difference from the gap at rest is noisy. A gap is at Γ. It passes over one filled level for every 20 anions, and up to as many empty ones that are spread over fewer than ten atoms. The optical permittivity is from r²SCAN in VASP.", "check_against_measurements": {"summary": "This method failed its check, against 20 barriers for holes by photoemission on MoS₂ and WS₂ of one or more layers. A change of insulator was 1.31 eV off (root mean square), where 0.5 was allowed and predicting no change gives 1.28. The values were 1.0 eV off, and the worst, one each of TiO₂ and ZnO, 2.5 eV. Three changes of channel on silica were 0.95 eV off, against 0.57. Six conduction edges by internal photoemission were from 0.4 eV too low to 1.4 eV too high. These figures are from before hydrogen was tethered to the anions in the melt. The channel's gap, which the barrier for electrons subtracts, is unchecked, as are the density, the permittivity and the bonds.", "properties": {}}, "caveats": ["By our own rule, a cell is partly crystallised if its cations' strongest Bragg peak is over half a perfect crystal's. Glassy ones have 0.15 to 0.4 of it, and some lie between.", "The hybrid's gaps of these glasses can miss those of real films by about 2 eV either way. Silica's is 9.9 eV against a measured 8.9 (Afanas'ev and Stesmans, 2000)."], "quench_ps": 13.8, "partly_crystallised": false, "density_g_cm3": 6.565, "optical_permittivity_zz": 3.478, "gap_ev": {"r2scan": 4.592, "hse06": 5.704, "dielectric_dependent_pbe0": 6.827, "dielectric_dependent_pbe0_with_vibrations": 6.602}, "cations": {"Al": {"anions_around": 4.9, "median_bond_angstrom": 1.833}, "Hf": {"anions_around": 6.4, "median_bond_angstrom": 2.109}}, "largest_force_left_ev_angstrom": 0.024, "structure_from_learned_potential": {"lattice_angstrom": [[11.041, 0.0, 0.0], [0.0, 11.041, 0.0], [0.0, 0.0, 11.041]], "sites_fractional": [["O", 0.2379, 0.8819, 0.723], ["Hf", 0.2799, 0.9246, 0.1065], ["O", 0.1365, 0.5898, 0.8914], ["O", 0.4862, 0.7944, 0.6649], ["O", 0.4114, 0.504, 0.4204], ["Hf", 0.0182, 0.2135, 0.6881], ["Hf", 0.538, 0.6345, 0.7341], ["Hf", 0.6999, 0.3283, 0.6494], ["Hf", 0.4416, 0.1491, 0.5379], ["O", 0.9648, 0.5021, 0.1998], ["Al", 0.0065, 0.9128, 0.4505], ["O", 0.571, 0.4643, 0.6746], ["O", 0.5481, 0.6755, 0.3447], ["O", 0.6994, 0.888, 0.5392], ["O", 0.6854, 0.7415, 0.8015], ["O", 0.3615, 0.5537, 0.6327], ["Al", 0.3922, 0.2608, 0.2716], ["O", 0.8635, 0.6223, 0.9374], ["O", 0.5038, 0.3688, 0.2504], ["O", 0.3902, 0.8007, 0.0142], ["Al", 0.5401, 0.5177, 0.3008], ["Al", 0.0993, 0.8129, 0.6494], ["Al", 0.4836, 0.9998, 0.2881], ["O", 0.3625, 0.6822, 0.8259], ["O", 0.1376, 0.8328, 0.0437], ["O", 0.1856, 0.1714, 0.7666], ["O", 0.274, 0.0621, 0.5322], ["Al", 0.862, 0.3696, 0.1798], ["O", 0.6904, 0.7786, 0.0464], ["O", 0.7797, 0.4047, 0.0428], ["Hf", 0.7985, 0.767, 0.6534], ["Al", 0.7704, 0.5544, 0.4522], ["O", 0.8971, 0.6258, 0.6965], ["O", 0.9434, 0.1393, 0.8571], ["O", 0.7153, 0.1642, 0.4303], ["Hf", 0.7091, 0.5656, 0.9985], ["O", 0.2949, 0.443, 0.8323], ["Al", 0.5567, 0.1008, 0.8137], ["O", 0.8428, 0.2023, 0.6399], ["O", 0.1417, 0.3117, 0.2722], ["Al", 0.2983, 0.9196, 0.4494], ["O", 0.5445, 0.5828, 0.9161], ["O", 0.7321, 0.2617, 0.2225], ["O", 0.4727, 0.0109, 0.1277], ["Hf", 0.3842, 0.8773, 0.829], ["Al", 0.1772, 0.2857, 0.432], ["Al", 0.0371, 0.4356, 0.3329], ["Al", 0.4149, 0.1246, 0.038], ["O", 0.3547, 0.7646, 0.4608], ["O", 0.8101, 0.9448, 0.7398], ["O", 0.95, 0.2467, 0.1072], ["Hf", 0.9912, 0.5116, 0.6076], ["O", 0.9026, 0.919, 0.9581], ["Al", 0.6237, 0.2897, 0.3457], ["Hf", 0.7175, 0.8954, 0.9126], ["O", 0.6747, 0.6577, 0.5599], ["O", 0.3297, 0.2591, 0.4191], ["O", 0.0139, 0.8615, 0.3012], ["O", 0.6118, 0.1401, 0.6635], ["O", 0.148, 0.6452, 0.6346], ["O", 0.7392, 0.3263, 0.8231], ["O", 0.3798, 0.2987, 0.6485], ["O", 0.1401, 0.4412, 0.47], ["Hf", 0.9864, 0.9333, 0.1297], ["Al", 0.9576, 0.976, 0.8105], ["O", 0.3212, 0.9432, 0.2886], ["O", 0.3177, 0.019, 0.953], ["O", 0.9515, 0.8107, 0.5594], ["O", 0.152, 0.8728, 0.5001], ["O", 0.4726, 0.2064, 0.9122], ["Hf", 0.9788, 0.6762, 0.2806], ["O", 0.0782, 0.2105, 0.5226], ["Al", 0.4055, 0.6437, 0.9834], ["Hf", 0.7644, 0.0543, 0.5688], ["O", 0.5041, 0.154, 0.3308], ["O", 0.0186, 0.817, 0.7939], ["Hf", 0.8163, 0.2284, 0.9517], ["O", 0.3238, 0.2054, 0.1407], ["O", 0.6766, 0.4575, 0.3688], ["O", 0.5507, 0.9446, 0.8544], ["O", 0.6007, 0.8932, 0.3077], ["Hf", 0.3231, 0.2671, 0.8146], ["O", 0.4652, 0.9717, 0.4696], ["O", 0.1239, 0.06, 0.1317], ["Al", 0.1271, 0.2301, 0.1242], ["O", 0.1749, 0.3187, 0.9964], ["Hf", 0.2664, 0.6072, 0.4642], ["O", 0.6969, 0.0933, 0.9229], ["O", 0.7971, 0.6905, 0.3367], ["O", 0.62, 0.5813, 0.1583], ["O", 0.5547, 0.3095, 0.5049], ["O", 0.0411, 0.3871, 0.7211], ["Hf", 0.0136, 0.7142, 0.944], ["Al", 0.2153, 0.469, 0.9744], ["Hf", 0.8544, 0.155, 0.3092], ["Al", 0.2212, 0.0383, 0.6807], ["O", 0.8135, 0.4421, 0.5721], ["Al", 0.2514, 0.5816, 0.7549], ["O", 0.3181, 0.5455, 0.0639], ["O", 0.0522, 0.0142, 0.6819], ["O", 0.9194, 0.3237, 0.3363], ["O", 0.9411, 0.7458, 0.1188], ["O", 0.1488, 0.6293, 0.3268], ["Hf", 0.5442, 0.8003, 0.4838], ["Al", 0.4497, 0.4262, 0.5656], ["O", 0.9073, 0.0356, 0.4493], ["O", 0.8461, 0.0213, 0.1899], ["Hf", 0.6692, 0.7505, 0.2265], ["O", 0.3982, 0.0703, 0.7283], ["O", 0.9407, 0.5528, 0.4284]]}, "structure_after_r2scan": {"lattice_angstrom": [[11.055, -0.113, 0.084], [-0.113, 11.076, -0.324], [0.084, -0.324, 10.814]], "sites_fractional": [["O", 0.2418, 0.8788, 0.7239], ["Hf", 0.2642, 0.9226, 0.1067], ["O", 0.1201, 0.5875, 0.9043], ["O", 0.4844, 0.7924, 0.6632], ["O", 0.4111, 0.4978, 0.4064], ["Hf", 0.0153, 0.1938, 0.668], ["Hf", 0.5438, 0.6399, 0.7301], ["Hf", 0.6919, 0.3317, 0.6384], ["Hf", 0.435, 0.1493, 0.534], ["O", 0.9654, 0.511, 0.1898], ["Al", 0.0144, 0.9184, 0.4745], ["O", 0.5686, 0.47, 0.6635], ["O", 0.5545, 0.6689, 0.3315], ["O", 0.6987, 0.8873, 0.5479], ["O", 0.6842, 0.7565, 0.8028], ["O", 0.3556, 0.5506, 0.6218], ["Al", 0.3979, 0.2499, 0.2722], ["O", 0.8404, 0.6086, 0.9501], ["O", 0.513, 0.3531, 0.2393], ["O", 0.3801, 0.8034, 0.0135], ["Al", 0.5444, 0.5109, 0.2864], ["Al", 0.1036, 0.8064, 0.654], ["Al", 0.494, 0.9905, 0.2775], ["O", 0.3613, 0.6804, 0.8232], ["O", 0.1176, 0.818, 0.0665], ["O", 0.182, 0.1786, 0.7427], ["O", 0.2687, 0.0561, 0.5249], ["Al", 0.8768, 0.3551, 0.1777], ["O", 0.6658, 0.8241, 0.0556], ["O", 0.7801, 0.3715, 0.0488], ["Hf", 0.8026, 0.7651, 0.6556], ["Al", 0.7727, 0.5554, 0.4485], ["O", 0.8972, 0.6256, 0.7089], ["O", 0.97, 0.1308, 0.852], ["O", 0.7361, 0.1927, 0.48], ["Hf", 0.7017, 0.5074, 0.9709], ["O", 0.2831, 0.4483, 0.8238], ["Al", 0.5458, 0.1115, 0.8145], ["O", 0.8307, 0.2079, 0.7002], ["O", 0.1549, 0.3286, 0.2549], ["Al", 0.3026, 0.9097, 0.4446], ["O", 0.5427, 0.5875, 0.9097], ["O", 0.7577, 0.2539, 0.2509], ["O", 0.4831, 0.0181, 0.1199], ["Hf", 0.3858, 0.872, 0.8276], ["Al", 0.1701, 0.2912, 0.414], ["Al", 0.0594, 0.46, 0.3168], ["Al", 0.4105, 0.1189, 0.0356], ["O", 0.3615, 0.7575, 0.4499], ["O", 0.8205, 0.9468, 0.7429], ["O", 0.9703, 0.2556, 0.079], ["Hf", 0.9877, 0.5076, 0.6075], ["O", 0.8952, 0.9291, 0.9693], ["Al", 0.63, 0.2932, 0.3419], ["Hf", 0.7093, 0.9135, 0.9174], ["O", 0.6774, 0.6559, 0.5614], ["O", 0.3217, 0.2547, 0.4167], ["O", 0.014, 0.8682, 0.3153], ["O", 0.5992, 0.149, 0.6656], ["O", 0.1467, 0.6421, 0.6393], ["O", 0.7193, 0.3699, 0.827], ["O", 0.383, 0.3015, 0.6503], ["O", 0.141, 0.4422, 0.473], ["Hf", 0.9743, 0.9418, 0.1457], ["Al", 0.9669, 0.9715, 0.8186], ["O", 0.3285, 0.9351, 0.2823], ["O", 0.3089, 0.0132, 0.952], ["O", 0.9572, 0.8021, 0.5641], ["O", 0.1595, 0.854, 0.4986], ["O", 0.4629, 0.2126, 0.9181], ["Hf", 0.9717, 0.6836, 0.2862], ["O", 0.0552, 0.2044, 0.4805], ["Al", 0.4059, 0.6467, 0.9816], ["Hf", 0.7533, 0.0513, 0.5991], ["O", 0.5087, 0.1462, 0.3363], ["O", 0.0233, 0.8161, 0.8074], ["Hf", 0.8308, 0.2392, 0.913], ["O", 0.3164, 0.1928, 0.1448], ["O", 0.6749, 0.4588, 0.364], ["O", 0.5455, 0.9594, 0.8519], ["O", 0.6054, 0.882, 0.3028], ["Hf", 0.3142, 0.2713, 0.8193], ["O", 0.467, 0.9668, 0.4718], ["O", 0.1205, 0.058, 0.1288], ["Al", 0.1345, 0.2293, 0.1119], ["O", 0.1975, 0.3142, 0.9838], ["Hf", 0.2699, 0.6029, 0.4579], ["O", 0.6999, 0.1151, 0.9083], ["O", 0.7956, 0.6876, 0.3439], ["O", 0.6268, 0.5668, 0.1397], ["O", 0.5503, 0.3106, 0.4963], ["O", 0.0262, 0.3694, 0.706], ["Hf", 0.9925, 0.7084, 0.952], ["Al", 0.2101, 0.4739, 0.9738], ["Hf", 0.8816, 0.1791, 0.3669], ["Al", 0.2297, 0.0328, 0.6811], ["O", 0.813, 0.438, 0.5644], ["Al", 0.2505, 0.5813, 0.7493], ["O", 0.3187, 0.5499, 0.0627], ["O", 0.062, 0.9967, 0.6728], ["O", 0.9437, 0.3443, 0.3318], ["O", 0.8994, 0.757, 0.1339], ["O", 0.1438, 0.6106, 0.3209], ["Hf", 0.5487, 0.7982, 0.4735], ["Al", 0.4441, 0.4244, 0.5578], ["O", 0.9066, 0.0369, 0.4979], ["O", 0.8707, 0.0467, 0.241], ["Hf", 0.6833, 0.7376, 0.2087], ["O", 0.3899, 0.0764, 0.7274], ["O", 0.9423, 0.5656, 0.4353]]}, "run_times": ["r²SCAN and HSE06 on the channel in our DFT code, 2 runs (3 to 12 atoms): 8 to 30 s each on 16 vCPUs (AMD EPYC, Intel Xeon).", "melt, quench and vibrations of the glass with PET-MAD, 6 runs (110 atoms): 1,183 to 3,055 s each on 4 vCPUs (AMD EPYC, Intel Xeon).", "r²SCAN relaxation of the glass in our DFT code, 6 runs (110 atoms): 103 to 421 s each on 16 vCPUs (AMD EPYC, Intel Xeon).", "levels of the glass in our DFT code, once with HSE06 and twice with dielectric-dependent PBE0, 6 runs (110 atoms): 289 to 497 s each on 16 vCPUs (AMD EPYC).", "melt and quench of the film with PET-MAD, 16 runs (133 atoms): 1,150 to 2,644 s each on 4 vCPUs (AMD EPYC, Intel Xeon).", "relaxation of the sheet on the film with PET-MAD and D3, 16 runs (169 atoms): 269 to 745 s each on 4 vCPUs (AMD EPYC, Intel Xeon).", "r²SCAN+rVV10 relaxation of the stack in our DFT code, 16 runs (169 atoms): 70 to 185 s each on 16 vCPUs (AMD EPYC, Intel Xeon)."]}